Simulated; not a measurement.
{"title": "Selective deposition: H₂ [hydrogen] on what MoO₂(acac)₂ [bis(acetylacetonato)dioxomolybdenum] leaves on Cu₂O(100) with 5.6 bridging OH per nm² (a model of copper's native oxide)", "notation": "A star marks what is bound to the surface. ·H marks a molecule or ligand that has taken up a hydrogen. acac is acetylacetonato. ·H₂ marks one that has taken up two. Where an atom is called the face's, it may be the fragment's.", "series": [{"series": "Selective deposition: H₂ [hydrogen] on what MoO₂(acac)₂ [bis(acetylacetonato)dioxomolybdenum] leaves on each surface", "what_changes": "the surface"}, {"series": "Selective deposition: H₂ [hydrogen] on what each precursor leaves on Cu₂O(100) with 5.6 bridging OH per nm² (a model of copper's native oxide)", "what_changes": "the precursor"}, {"series": "Selective deposition: each co-reactant on what MoO₂(acac)₂ [bis(acetylacetonato)dioxomolybdenum] leaves on Cu₂O(100) with 5.6 bridging OH per nm² (a model of copper's native oxide)", "what_changes": "the co-reactant"}], "method": {"slab": "The slab was cut from the bulk crystal, with 4 planes of Cu, and an H on each outer O of both sides, so that every Cu is Cu(I) with two bonds. The whole slab was relaxed, and its lower half then held. Three anneals of 1.5 ps from 550 K in r²SCAN+rVV10 found no lower form. It carries the product of the fastest first reaction that was found, O–H* + MoO₂(acac)₂ → O–MoO₂(acac)* + Hacac. For this record DFT relaxed all but the 56 held atoms of the slab's 136 (Cu₆₄MoC₅H₂₂O₄₄), in a periodic cell of 11.96 by 11.96 Å at 90° (1.43 nm²) that is 27.5 Å high.", "dft": "Plane-wave PAW DFT, with a cutoff of 540 eV (around which the plane waves fade out), the Γ point alone, Gaussian smearing of 0.01 eV and a dipole correction. Each gas is one molecule in a box, at the same cutoff. Structures were converged on r²SCAN+rVV10's own forces, to 0.03 eV/Å unless a doubt says otherwise, by our optimiser, in which a learned potential only chooses the next point. Each energy is then a single point with a search for lower electronic states, magnetic ones included. The values in HSE06-D3(BJ), optB88-vdW and rev-vdW-DF2 are such single points on r²SCAN+rVV10's structures, and not those methods' own minima or saddles. ωB97M-V was run only where r²SCAN+rVV10 gives the slab a gap of over 1.2 eV in all the states concerned.", "search_for_poses": "The bound state is the lowest unreacted one that the searches for reactions met, so only places near the reacting sites were tried.", "search_for_reactions": "The sorts of reaction were chosen by rule, from the molecule's groups and the face's sites. Each was searched with the potential PET-MAD (PET-MAD-S 1.6, learned from r²SCAN without spin), with D3(BJ) added, from many docked starts at a few sites of each kind, by climbing from half-made bonds and by driving them. A second search with a learned potential proposed further paths. DFT followed the likeliest paths of the likeliest sorts, going by their tops and by how firmly their products are held. A product is its own path's, and a lower one may lie at another site. A saddle has a negative curvature in DFT, and was followed down on both sides. No barrier was searched for between the gas, the bound state and a path's own start. A lower path, or another reaction altogether, may exist.", "warnings": "The optimiser's points go through the program's interface for dynamics, which can warn of a trajectory's energy whenever the search jumps to an unrelated structure. A real change of electronic state at a given structure shows against its single point, and is then listed as a doubt.", "states": "All of these are r²SCAN+rVV10's, unless a key names another method. An atom's number is its place in the cell, and a bonded neighbour is any atom within about 1.3 times the sum of the covalent radii, which at a saddle can be a mere contact. Energies count from the surface before the step, with any arriving gas far away. An imaginary wavenumber is from DFT's curvature along a direction that the optimiser's model gave, so its size is a lower limit. A slab's gap and edges are those of the whole thin slab at its k-points, surface states and underside included, so they aren't the material's own. Where a molecule has no bound empty level, its LUMO is a state of its box. The dipole is the whole cell's, and is positive where its positive end is on top. Lists of vibrations hold the other atoms still, and so can give a smaller imaginary one. Positions are those of the molecule and the atoms that hold it, with the vacuum along +z."}, "known_errors": ["This method's transition states missed our check against measurements: r²SCAN+rVV10 put 18 of 19, mostly of small molecules on silicon and metals, lower against the gas than experiments do, and was off by 0.38 eV on average (76% of their mean size, or 3.7 decades in a rate at 250 °C), and rev-vdW-DF2 by 0.30 eV (59%). A second check judged r²SCAN+rVV10's mean errors by pass marks that we fixed beforehand. Its measurements are mostly of small molecules, and its desorptions mostly of weakly bound ones, near 200 K. The 55 free-energy barriers to desorption from metals were 22% off, mostly too high, which passes, but is no better than guessing one value for all (rev-vdW-DF2 was 30% off, mostly too low, and misses). Without Au and Ag r²SCAN+rVV10's error is 32%, which would miss. The 31 on bare oxides and graphite were 18% off, which passes (rev-vdW-DF2 was 29% off, and misses). The 20 prefactors of desorption were 1.5 decades off, mostly too high, which only just passes, but is no better than guessing one value for all. The 16 free-energy barriers to a first reaction on metals were 26% off, mostly too low, which misses (rev-vdW-DF2 was 26% off, mostly too low, and misses). The 14 free-energy barriers to a layer's decomposition on metals were 51% off, mostly too high, which misses, and is no better than guessing one value for all (rev-vdW-DF2 was 50% off, and misses). The worst was four times too high, in a perfect layer that left its fragments no free site, and 3 more layers gave no value. The 10 chances that a precursor reacts at a collision were 4.2 decades off, too high in 8, which misses, and is no better than guessing one value for all (rev-vdW-DF2 was 4.0 decades off, too high in 8, and misses). About half of those references are our estimates from the dose that saturates a face, whereas the calculation is for its best site. The 12 chances that H₂ or CH₄ reacts at a collision with a metal were 1.6 decades off, too high in 12, which passes (rev-vdW-DF2 was 1.0 decades off, too high in 10, and passes). The 43 full layers' densities were 27% off, which misses. On metals the outcome was right for 42 of 43 molecules that react on heating, and 18 of 27 that leave whole, which misses. Another 5 of its slowest cases hadn't ended. No rate was checked for a precursor of Mo, Ru or Hf, on a native oxide, or for any precursor on a layer.", "In r²SCAN+rVV10, 39 bound states moved by 0.02 eV on average (1% of the binding), and by 0.2 eV at most. The tops of 34 fastest reactions moved by 0.11 eV (11% of the barrier): four were lower by 0.1 to 0.5 eV, and three were higher, the worst by 0.8 and 1.2 eV. Once a slower reaction's top fell by 0.5 eV, which made it the fastest. Both searches share their potentials and their rules for sites, so they can miss the same path.", "Outside the rates, energies are electronic ones, extrapolated to no smearing, with no zero-point, thermal or entropy terms and no spin–orbit coupling. They hold for this slab and coverage, and the slab's size wasn't varied for this case.", "The face is one ideal slab, without steps, defects or impurities other than any that its description names, and it carries one such molecule in each cell.", "These are calculated steps on ideal slabs, and no forecast of whether or where a film grows, even where the methods agree. A rule that we built on such steps called 22 of 50 published cases of selective deposition rightly (44%), where always saying “no selectivity” gets 25."], "doubts": ["A real native oxide is disordered, can have Cu(II) at its top, and has the metal beneath it. This slab has none of those, and no Cu that lacks a bond.", "The fragment is taken as given. By r²SCAN+rVV10 at 250 °C and 10 Pa it forms at 10^4.0 s⁻¹ for each site. That first reaction has doubts of its own."], "binding": {"value": {"quantity": "adsorption energy, which is negative where it binds. With its sign turned it's the barrier to desorption, if none lies in the way of adsorption", "eV": {"r²SCAN+rVV10": -0.12, "HSE06-D3(BJ)": -0.13, "optB88-vdW": -0.12, "rev-vdW-DF2": -0.09}, "agreement": "The slab's 4 methods with dispersion agree on the sign, and span 0.04 eV, or 33% of r²SCAN+rVV10's value."}, "held_by": "no bond or hydrogen bond, going by distances", "shortest_distances_Å": {"its H to the face's Cu": 2.83}, "states": {"the surface alone": {"bonded_neighbours_Å": {"Cu93": "O80 1.83, O101 1.85, Cu85 2.79", "H116": "O100 0.96"}, "bader_charges_e": {"Cu93": 0.59, "H116": 0.58}, "gap_eV": {"r²SCAN+rVV10": 1.02, "HSE06-D3(BJ)": 1.98}, "band_edges_from_the_vacuum_eV": {"r²SCAN+rVV10": {"highest_filled": -4.04, "lowest_empty": -3.02}, "HSE06-D3(BJ)": {"highest_filled": -4.71, "lowest_empty": -2.73}}, "dipole_e_Å": 0.09}, "the free molecule": {"bonded_neighbours_Å": {"H137": "H138 0.74"}, "bader_charges_e": {"H137": 0.0}, "homo_lumo_gap_eV": {"r²SCAN+rVV10": 10.91, "HSE06-D3(BJ)": 11.49}}, "the bound molecule": {"bonded_neighbours_Å": {"Cu93": "O80 1.84, O101 1.85, Cu85 2.81, Cu61 2.82", "H116": "O100 0.97", "H137": "H138 0.75"}, "bader_charges_e": {"Cu93": 0.59, "H116": 0.58, "H137": -0.02, "sum over the atoms from the gas": -0.01}, "gap_eV": {"r²SCAN+rVV10": 1.04, "HSE06-D3(BJ)": 2.0}, "dipole_e_Å": 0.08}}, "vibrations": {"method": "r²SCAN+rVV10, harmonic, with imaginary wavenumbers written as negative", "moving_atoms": "H2", "zero_point_energy_less_the_reactants_eV": 0.07, "wavenumbers_per_cm": [4300, 459, 290, 211, 177, 76]}, "positions_Å": "Cu61 10.48 17.94 11.85; O80 8.97 15.02 12.89; Cu85 9.07 19.38 13.91; Cu93 9.06 16.58 13.86; O100 5.94 14.89 15.05; O101 9.12 17.96 15.09; H116 6.68 14.88 15.68; H137 8.61 15.55 16.45; H138 8.53 14.97 16.92"}, "reactions": [{"sort": "transfer of its hydrogen to the fragment's acac", "equation": "MoO₂(acac)* + H₂ → MoHO₂* + Hacac", "reacting_bonds": {"where_the_path's_search_began": "at the grafted Mo, with the molecule's hydrogen going straight to the acac", "bonds_to_form": ["H138–O129", "Mo120–H137"], "bonds_to_break": ["H137–H138"], "bonds_free_to_break_or_stay": ["Mo120–O125", "Mo120–O129"]}, "outcome": "One saddle was found on the path.", "values": [{"quantity": "barrier, from the bound molecule to the highest saddle", "eV": {"r²SCAN+rVV10": 1.19, "HSE06-D3(BJ)": 1.24, "optB88-vdW": 1.24, "rev-vdW-DF2": 1.17}, "agreement": "The slab's 4 methods with dispersion span 0.07 eV, or 6% of r²SCAN+rVV10's value."}, {"quantity": "energy of the highest saddle, from the reactants apart", "eV": {"r²SCAN+rVV10": 1.08, "HSE06-D3(BJ)": 1.1, "optB88-vdW": 1.12, "rev-vdW-DF2": 1.07}, "agreement": "The slab's 4 methods with dispersion agree on the sign, and span 0.05 eV, or 5% of r²SCAN+rVV10's value."}, {"quantity": "reaction energy with all the products on the surface, from the reactants apart", "eV": {"r²SCAN+rVV10": 0.59, "HSE06-D3(BJ)": 0.49, "optB88-vdW": 0.67, "rev-vdW-DF2": 0.62}, "agreement": "The slab's 4 methods with dispersion agree on the sign, and span 0.18 eV, or 31% of r²SCAN+rVV10's value."}, {"quantity": "reaction energy with the by-product in the gas, from the reactants apart", "eV": {"r²SCAN+rVV10": 1.54, "HSE06-D3(BJ)": 1.31, "optB88-vdW": 1.58, "rev-vdW-DF2": 1.33}, "agreement": "The slab's 4 methods with dispersion agree on the sign, and span 0.27 eV, or 18% of r²SCAN+rVV10's value."}, {"quantity": "desorption energy of the by-product, which includes the surface's relaxation afterwards, with no barrier searched for", "eV": {"r²SCAN+rVV10": 0.95, "HSE06-D3(BJ)": 0.82, "optB88-vdW": 0.92, "rev-vdW-DF2": 0.72}, "agreement": "The slab's 4 methods with dispersion agree on the sign, and span 0.23 eV, or 24% of r²SCAN+rVV10's value."}], "states": [{"state": "the path's start", "is": "a minimum", "energy_eV": -0.04, "lengths_Å": {"H138–O129": 3.39, "Mo120–H137": 3.43, "H137–H138": 0.74, "Mo120–O125": 2.15, "Mo120–O129": 2.06}}, {"state": "the saddle", "is": "a saddle", "energy_eV": 1.08, "lengths_Å": {"H138–O129": 1.3, "Mo120–H137": 1.91, "H137–H138": 0.94, "Mo120–O125": 2.05, "Mo120–O129": 2.97}, "angles_deg": {"H137–H138–O129": 173, "Mo120–O129–H138": 40, "H138–H137–Mo120": 91, "O125–Mo120–H137": 74, "O129–Mo120–H137": 49}, "imaginary_wavenumber_per_cm": 860, "bonded_neighbours_Å": {"Mo120": "O121 1.70, O122 1.74, O103 1.87, O125 2.05, H137 1.91, H138 2.15", "O125": "C124 1.28, Mo120 2.05", "O129": "C127 1.29", "H137": "H138 0.94, Mo120 1.91", "H138": "H137 0.94, Mo120 2.15"}, "bader_charges_e": {"Mo120": 2.57, "O125": -1.23, "O129": -1.2, "H137": -0.34, "H138": 0.4}, "gap_eV": {"r²SCAN+rVV10": 0.65, "HSE06-D3(BJ)": 1.49}, "dipole_e_Å": 0.11}, {"state": "the path's end", "is": "a minimum", "energy_eV": 0.59, "lengths_Å": {"H138–O129": 1.0, "Mo120–H137": 1.74, "H137–H138": 2.43, "Mo120–O125": 2.24, "Mo120–O129": 4.33}, "bonded_neighbours_Å": {"Mo120": "O121 1.69, O122 1.74, O103 1.89, O125 2.24, H137 1.74", "O125": "C124 1.28, Mo120 2.24", "O129": "H138 1.00, C127 1.31", "H137": "Mo120 1.74", "H138": "O129 1.00"}, "bader_charges_e": {"Mo120": 2.46, "O125": -1.25, "O129": -1.19, "H137": -0.37, "H138": 0.64}, "gap_eV": {"r²SCAN+rVV10": 1.01, "HSE06-D3(BJ)": 1.97}, "dipole_e_Å": 0.02}, {"state": "the surface after the step", "is": "a minimum", "lengths_Å": {"Mo120–H137": 1.73}, "bonded_neighbours_Å": {"Mo120": "O121 1.69, O122 1.72, O103 1.87, H137 1.73", "H137": "Mo120 1.73"}, "bader_charges_e": {"Mo120": 2.35, "H137": -0.37}, "gap_eV": {"r²SCAN+rVV10": 0.95, "HSE06-D3(BJ)": 1.83}, "band_edges_from_the_vacuum_eV": {"r²SCAN+rVV10": {"highest_filled": -4.77, "lowest_empty": -3.82}, "HSE06-D3(BJ)": {"highest_filled": -5.46, "lowest_empty": -3.63}}, "dipole_e_Å": -0.48}, {"state": "the leaving gas", "is": "a molecule of C₅H₈O₂", "lengths_Å": {"H138–O129": 1.03}, "bonded_neighbours_Å": {"O125": "C124 1.25", "O129": "H138 1.03, C127 1.31", "H138": "O129 1.03"}, "bader_charges_e": {"O125": -1.2, "O129": -1.2, "H138": 0.64}, "homo_lumo_gap_eV": {"r²SCAN+rVV10": 4.08, "HSE06-D3(BJ)": 4.96}}], "vibrations_at_its_top": {"method": "r²SCAN+rVV10, harmonic, with imaginary wavenumbers written as negative", "moving_atoms": "C5H10O2", "zero_point_energy_less_the_reactants_eV": 0.11, "wavenumbers_per_cm": [3483, 3201, 3164, 3146, 3088, 3069, 3021, 2982, 1961, 1589, 1555, 1553, 1468, 1459, 1453, 1437, 1393, 1377, 1374, 1297, 1244, 1214, 1137, 1048, 1043, 1034, 1025, 961, 942, 935, 809, 738, 682, 665, 651, 559, 526, 433, 384, 253, 220, 186, 174, 136, 129, 120, 109, 85, 52, 38, -857]}, "positions_Å": {"the saddle": "O103 8.70 11.94 15.01; Mo120 7.59 12.15 16.51; O121 7.56 13.79 16.96; O122 6.04 11.76 15.83; C123 11.28 10.40 17.91; C124 9.82 10.21 17.66; O125 9.17 11.30 17.51; C126 9.28 8.92 17.61; C127 7.94 8.57 17.43; C128 7.56 7.14 17.28; O129 6.94 9.39 17.37; H130 11.42 11.09 18.74; H131 11.79 9.46 18.11; H132 11.73 10.87 17.02; H133 9.98 8.11 17.68; H134 8.40 6.46 17.38; H135 6.78 6.90 18.02; H136 7.12 6.98 16.29; H137 6.86 11.48 18.14; H138 6.96 10.60 17.85", "the surface after the step": "O103 9.03 12.05 14.97; Mo120 7.92 11.31 16.26; O121 8.57 11.55 17.80; O122 6.30 11.87 16.16; H137 7.84 9.59 16.15"}}, {"sort": "transfer of its hydrogen to the fragment's O", "equation": "MoO₂(acac)* + H₂ → MoHO(OH)(acac)*", "reacting_bonds": {"where_the_path's_search_began": "at the grafted Mo, with the molecule's hydrogen going straight to the O", "bonds_to_form": ["H138–O122", "Mo120–H137"], "bonds_to_break": ["H137–H138"]}, "outcome": "One saddle was found on the path. The product has a lower form, which DFT relaxed from another start, and the way to it wasn't calculated. The reaction energy is that form's.", "values": [{"quantity": "barrier, from the bound molecule to the highest saddle", "eV": {"r²SCAN+rVV10": 1.29, "HSE06-D3(BJ)": 1.46, "optB88-vdW": 1.36, "rev-vdW-DF2": 1.29}, "agreement": "The slab's 4 methods with dispersion span 0.17 eV, or 13% of r²SCAN+rVV10's value."}, {"quantity": "energy of the highest saddle, from the reactants apart", "eV": {"r²SCAN+rVV10": 1.17, "HSE06-D3(BJ)": 1.33, "optB88-vdW": 1.24, "rev-vdW-DF2": 1.19}, "agreement": "The slab's 4 methods with dispersion agree on the sign, and span 0.16 eV, or 14% of r²SCAN+rVV10's value."}, {"quantity": "reaction energy with all the products on the surface, from the reactants apart", "eV": {"r²SCAN+rVV10": 0.13, "HSE06-D3(BJ)": 0.02, "optB88-vdW": 0.19, "rev-vdW-DF2": 0.18}, "agreement": "The slab's 4 methods with dispersion agree on the sign, and span 0.17 eV, or 131% of r²SCAN+rVV10's value."}], "notes": ["HSE06-D3(BJ)'s values are less sure, since the program warned of the settled product (dispersion reference change)."], "states": [{"state": "the saddle", "is": "a saddle", "energy_eV": 1.17, "lengths_Å": {"H138–O122": 1.22, "Mo120–H137": 1.9, "H137–H138": 1.09}, "angles_deg": {"H137–H138–O122": 140, "H138–H137–Mo120": 74}, "imaginary_wavenumber_per_cm": 1429, "bonded_neighbours_Å": {"Mo120": "O121 1.72, O122 1.83, O103 1.87, O125 2.12, O129 2.13, H137 1.90, H138 1.91", "O122": "H138 1.22, Mo120 1.83", "H137": "Mo120 1.90", "H138": "O122 1.22, Mo120 1.91"}, "bader_charges_e": {"Mo120": 2.6, "O122": -0.98, "H137": -0.33, "H138": 0.4, "sum over the atoms from the gas": 0.07}, "gap_eV": {"r²SCAN+rVV10": 0.74, "HSE06-D3(BJ)": 1.58}, "dipole_e_Å": 0.0}, {"state": "the settled product", "bonded_neighbours_Å": {"Mo120": "O121 1.70, O122 1.86, O103 1.89, O125 2.13, O129 2.21, H137 1.71", "O122": "H138 0.99, Mo120 1.86", "H137": "Mo120 1.71", "H138": "O122 0.99"}, "bader_charges_e": {"Mo120": 2.57, "O122": -1.13, "H137": -0.29, "H138": 0.65}, "gap_eV": {"r²SCAN+rVV10": 0.92, "HSE06-D3(BJ)": 1.88}, "dipole_e_Å": -0.11}]}], "other_sorts_that_were_searched": [{"sort": "addition of its H–H to the fragment's oxygen", "equation": "MoO₂(acac)* + H₂ → (MoO₂(acac)·H₂)*, with its H–H bond parted", "outcome": "The potential ranked it behind those above, so DFT didn't follow it."}], "rates": {"about": "Rates are by transition-state theory, from each named method's energies on r²SCAN+rVV10's structures, with a value for each temperature. The spread is the range of the methods' logarithms. rev-vdW-DF2 and optB88-vdW are close kin, so their agreement shows little. Gases are ideal, with their translation, rigid rotation, symmetry number and spin. Calculated vibrations are r²SCAN+rVV10's harmonic ones, of the whole molecule and of the surface's light atoms that it engages. A small imaginary one counts as real, and any under 50 cm⁻¹ is raised to that. Estimated vibrations come from a rule of ours, which turns a gas's rigid motions into soft vibrations and is fitted to calculated ones, so their prefactors are only typical ones. On 919 calculated states, most of them outside that fit, it misses the free energy's thermal part by 12% on average (about 13-fold in a rate at 280 °C), and by far more with bulky ligands, so it's shifted to match a like calculated state where there is one. Where H₂ meets a precursor's fragment, the estimate for a top or an added product is instead the median of the like calculated ones, which misses those by 7% on average. Every site is taken to cover 0.2 nm², to match the calculated one, to ignore its neighbours and to trap each molecule that strikes it while it's empty. Desorption follows from that by detailed balance. “At once” marks a constant over kT/h, about 10¹³ s⁻¹, where this theory fails and no spread is given. A reaction's rate is how fast an unreacted site is converted for good, if that were its only reaction. A product can fall back until its by-product leaves, or until a further step uses it up, which is assumed to take a second. Only the time that a site spends unreacted is counted, so a rate can exceed that step's. The rate includes the wait for a molecule, so it can't exceed the collisions, and methods that all reach that limit may still differ on the barrier. Tunnelling, other conformers and a weakly bound molecule's free gliding are left out, so the spread isn't the whole error. These are single steps on an ideal face, and not rates of growth.", "celsius": [150, 250, 350, 450], "gas_pressure_Pa": 10, "log10_collisions_with_a_site_per_second": [5.3, 5.2, 5.2, 5.1], "the_whole_molecule": {"vibrations": "calculated", "entropy_of_adsorption_J_per_mol_K_at_250_C_and_1_bar": -81, "desorption": {"log10_prefactor_per_second_at_250_C": 13.2, "arrhenius_activation_energy_eV_at_250_C": {"r²SCAN+rVV10": 0.02, "optB88-vdW": 0.03, "HSE06-D3(BJ)": 0.04}, "log10_rate_constant_per_second": {"r²SCAN+rVV10": [12.9, 13.0, 13.0, 13.0], "rev-vdW-DF2": ["at once", "at once", "at once", 13.2], "optB88-vdW": [12.9, 12.9, 13.0, 13.0], "HSE06-D3(BJ)": [12.7, 12.8, 12.9, 12.9], "spread": [null, null, null, 0.3]}}, "log10_share_of_sites_taken_if_it_did_not_react": {"r²SCAN+rVV10": [-7.6, -7.8, -7.8, -7.9], "rev-vdW-DF2": [-7.9, -8.0, -8.0, -8.0], "optB88-vdW": [-7.6, -7.7, -7.8, -7.8], "HSE06-D3(BJ)": [-7.4, -7.6, -7.7, -7.7], "spread": [0.5, 0.4, 0.3, 0.3]}}, "reactions": [{"equation": "MoO₂(acac)* + H₂ → MoHO₂* + Hacac", "vibrations": "calculated", "over_its_transition_state_from_the_bound_molecule": {"log10_prefactor_per_second_at_250_C": 11.1, "arrhenius_activation_energy_eV_at_250_C": {"r²SCAN+rVV10": 1.17, "rev-vdW-DF2": 1.14, "optB88-vdW": 1.22, "HSE06-D3(BJ)": 1.21}, "log10_rate_constant_per_second": {"r²SCAN+rVV10": [-2.8, -0.2, 1.6, 2.9], "rev-vdW-DF2": [-2.5, 0.1, 1.9, 3.1], "optB88-vdW": [-3.4, -0.6, 1.2, 2.6], "HSE06-D3(BJ)": [-3.3, -0.6, 1.3, 2.6], "spread": [0.9, 0.7, 0.7, 0.5]}}, "log10_reverse_rate_constant_per_second": {"r²SCAN+rVV10": [8.4, 9.3, 9.9, 10.3], "rev-vdW-DF2": [8.7, 9.6, 10.1, 10.5], "optB88-vdW": [8.8, 9.6, 10.1, 10.6], "HSE06-D3(BJ)": [6.9, 8.1, 8.9, 9.4], "spread": [1.9, 1.5, 1.2, 1.2]}, "desorption_of_its_by_product": {"log10_prefactor_per_second_at_250_C": 18.1, "arrhenius_activation_energy_eV_at_250_C": {"r²SCAN+rVV10": 0.82, "rev-vdW-DF2": 0.59, "optB88-vdW": 0.78, "HSE06-D3(BJ)": 0.69}, "log10_rate_constant_per_second": {"r²SCAN+rVV10": [8.3, 10.2, 11.5, 12.4], "rev-vdW-DF2": [11.1, 12.5, "at once", "at once"], "optB88-vdW": [8.8, 10.6, 11.8, 12.6], "HSE06-D3(BJ)": [9.9, 11.5, 12.5, "at once"], "spread": [2.8, 2.3, null, null]}}, "log10_chance_that_a_colliding_molecule_reacts_before_it_leaves": {"r²SCAN+rVV10": [-16.1, -13.2, -11.4, -10.1], "rev-vdW-DF2": [-15.7, -13.1, -11.3, -10.0], "optB88-vdW": [-16.6, -13.6, -11.7, -10.4], "HSE06-D3(BJ)": [-16.0, -13.4, -11.5, -10.2], "spread": [0.9, 0.5, 0.4, 0.4]}, "log10_rate_per_site_per_second_if_it_were_the_only_reaction": {"r²SCAN+rVV10": [-10.8, -8.0, -6.2, -4.9], "rev-vdW-DF2": [-10.4, -7.9, -6.2, -4.9], "optB88-vdW": [-11.3, -8.4, -6.6, -5.3], "HSE06-D3(BJ)": [-10.8, -8.1, -6.4, -5.1], "spread": [0.9, 0.5, 0.4, 0.4]}}, {"equation": "MoO₂(acac)* + H₂ → MoHO(OH)(acac)*", "note": "By r²SCAN+rVV10 at 150 °C its product mostly falls back, so its rate rests on the assumed further step, and would be higher if that is quicker.", "vibrations": "calculated and estimated", "over_its_transition_state_from_the_bound_molecule": {"log10_prefactor_per_second_at_250_C": 10.8, "log10_rate_constant_per_second": {"r²SCAN+rVV10": [-4.2, -1.4, 0.6, 2.0], "rev-vdW-DF2": [-4.2, -1.4, 0.6, 2.0], "optB88-vdW": [-5.1, -2.1, 0.0, 1.4], "HSE06-D3(BJ)": [-6.3, -3.1, -0.9, 0.7], "spread": [2.1, 1.7, 1.5, 1.3]}}, "log10_rate_per_site_per_second_if_it_were_the_only_reaction": {"r²SCAN+rVV10": [-13.9, -13.3, -12.9, -12.6], "rev-vdW-DF2": [-14.5, -13.8, -13.3, -13.0], "optB88-vdW": [-14.6, -13.9, -13.4, -13.1], "HSE06-D3(BJ)": [-13.8, -12.3, -12.0, -11.9], "spread": [0.8, 1.6, 1.4, 1.2]}}]}, "run_times": ["r²SCAN+rVV10 relaxation, with the learned potential PET-MAD choosing the steps, 10 runs (123 to 138 atoms): 78 to 421 s each on 16 vCPUs (AMD EPYC, Intel Xeon).", "r²SCAN+rVV10 single point, with a search for lower electronic states, 16 runs (123 to 138 atoms): 143 to 1,061 s each on 16 vCPUs (AMD EPYC, Intel Xeon).", "r²SCAN+rVV10 relaxation of a molecule in the DFT code, with the learned potential PET-MAD choosing the steps, 2 runs (2 to 15 atoms): 13 to 57 s each on 8 vCPUs (AMD EPYC, Intel Xeon).", "r²SCAN+rVV10 single point of a molecule in the DFT code, with a search for lower electronic states, 2 runs (2 to 15 atoms): 18 to 71 s each on 8 vCPUs (AMD EPYC, Intel Xeon).", "search for the step's paths with the learned potential PET-MAD and D3(BJ), 3 runs (138 atoms): 2,066 to 2,898 s each on 16 vCPUs (AMD EPYC).", "first guesses at the step's saddles with the learned potential PET-MAD and D3(BJ), 3 runs (138 atoms): 265 to 435 s each on 16 vCPUs (AMD EPYC, Intel Xeon).", "searches for saddles and their ends with a learned potential, and not DFT, 9 runs (138 atoms): 7 to 134 s each on one shared H100.", "turning groups about their bonds, with no energies, 3 runs: 3 to 4 s each on 4 vCPUs (AMD EPYC).", "checks of the proposed structures with the learned potential PET-MAD and D3(BJ), 3 runs (138 atoms): 270 to 431 s each on 8 vCPUs (AMD EPYC).", "r²SCAN+rVV10 search for saddles and their ends in the DFT code, with the learned potential PET-MAD choosing the steps, 2 runs (138 atoms): 2,532 to 3,370 s each on 32 vCPUs (Intel Xeon).", "anneals by molecular dynamics, and relaxations with a learned potential, and not DFT, 2 runs (123 to 138 atoms): 15 s each on one shared H100.", "rev-vdW-DF2 single point of a molecule in the DFT code, with a search for lower electronic states, 2 runs (2 to 15 atoms): 10 to 66 s each on 8 vCPUs (AMD EPYC, Intel Xeon).", "optB88-vdW single point of a molecule in the DFT code, with a search for lower electronic states, 2 runs (2 to 15 atoms): 10 to 67 s each on 8 vCPUs (AMD EPYC, Intel Xeon).", "HSE06-D3(BJ) single point of a molecule in the DFT code, with a search for lower electronic states, 2 runs (2 to 15 atoms): 9 to 93 s each on 8 vCPUs (AMD EPYC, Intel Xeon).", "rev-vdW-DF2 single point, with a search for lower electronic states, 2 runs (136 to 138 atoms): 67 to 172 s each on 16 vCPUs (AMD EPYC, Intel Xeon).", "optB88-vdW single point, with a search for lower electronic states, 2 runs (136 to 138 atoms): 71 to 205 s each on 16 vCPUs (AMD EPYC, Intel Xeon).", "HSE06-D3(BJ) single point, with a search for lower electronic states, 2 runs (136 to 138 atoms): 692 to 1,860 s each on 16 vCPUs (AMD EPYC, Intel Xeon).", "rev-vdW-DF2 single points on 4 structures in the DFT code, with a search for lower electronic states (138 atoms): 459 s on 16 vCPUs (Intel Xeon).", "optB88-vdW single points on 4 structures in the DFT code, with a search for lower electronic states (138 atoms): 804 s on 16 vCPUs (Intel Xeon).", "HSE06-D3(BJ) single points on 4 structures in the DFT code, with a search for lower electronic states (138 atoms): 7,024 s on 16 vCPUs (Intel Xeon).", "rev-vdW-DF2 single points on 3 structures in the DFT code, with a search for lower electronic states (138 atoms): 913 s on 16 vCPUs (Intel Xeon).", "optB88-vdW single points on 3 structures in the DFT code, with a search for lower electronic states (138 atoms): 619 s on 16 vCPUs (Intel Xeon).", "HSE06-D3(BJ) single points on 3 structures in the DFT code, with a search for lower electronic states (138 atoms): 5,806 s on 16 vCPUs (Intel Xeon).", "r²SCAN+rVV10 force constants by finite differences in the DFT code, 11 runs (123 to 138 atoms): 134 to 3,919 s each on 16 vCPUs (AMD EPYC, Intel Xeon).", "r²SCAN+rVV10 force constants by finite differences in the DFT code, 2 runs (2 to 15 atoms): 25 to 469 s each on 8 vCPUs (AMD EPYC)."]}